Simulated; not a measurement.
{"formula": "Sr5V3O12F", "space_group": "P6_3/m", "property": "point defect", "of": {"defect": "O on F's site"}, "method": {"name": "HSE06 supercell at one k-point, with the atoms held where r²SCAN left them after a search in PBEsol, and corrected for its size", "program": "VASP 6.6.1, with our DFT code for the band gap and the permittivities, and pydefect 0.10.1 for the correction"}, "notes": ["Only the nearest neighbours are listed, so longer bonds may be left out.", "In such a compound of V, HSE06's gap may be too wide as well as too narrow, and the levels' depths err with it.", "The remaining notes are on the crystal's structure and ground state.", "In our tests on thirteen oxides of pentavalent V, the gap in r²SCAN was from 13% narrower than the measured one to 30% wider, and more often wider."], "values": {"host_band_gap_eV": 5.66, "stable_charges": [1, 0, -1], "transition_levels": [{"charges": "+1/0", "above_valence_band_eV": null, "below_conduction_band_eV": null}, {"charges": "0/-1", "above_valence_band_eV": 2.98, "below_conduction_band_eV": 2.68}]}, "structure": {"cell": {"a": 10.008, "c": 7.43}, "sites": [["Sr", "4f", "1/3", "2/3", 0.0011], ["Sr", "6h", 0.0097, 0.2494, 0.25], ["V", "6h", 0.3991, 0.3678, 0.25], ["O", "6h", 0.1656, 0.6825, 0.25], ["O", "6h", 0.5297, 0.1268, 0.25], ["O", "12i", 0.0918, 0.3411, 0.5675], ["F", "2a", 0, 0, 0.25]], "relaxed_in": "r²SCAN", "starting_structure": "a calculated one from the Materials Project"}, "ground_state": {"method": "r²SCAN", "program": "our DFT code", "energy_above_hull_meV_per_atom": 0, "magnetic_order": "none"}, "notes_on_the_results": {"notes": ["Charges from +3 to −1 were calculated, in a supercell of 84 atoms whose images lie 10.0 Å apart. There, at one mean-value k-point, away from Γ, VASP relaxed about 25 defect structures with PBEsol, and then, with r²SCAN, the best at each charge that the defect held. A relaxation stops, often at its first step in the second functional, once it is predicted to gain under 4 meV more in the first or 8 meV in the second, and that gain is counted. One that runs out of steps may have up to 50 meV left. The size correction (after Kumagai and Oba) uses a static permittivity of 8.3 to 10.6 by axis.", "VASP then ran HSE06 on three of the defect's structures and on the perfect cell, with the atoms held. Those are the states that were stable in r²SCAN or might become so, and the hybrid hasn't tested any other charge. The valence-band top is the perfect cell's highest level, moved by r²SCAN's step from its k-point to the true top, and the gap of 5.7 eV is HSE06's by our DFT code.", "As the Fermi level rises through the gap, the defect's charge goes from +1 to 0, then −1. (0/−1) lies 2.98 eV above the valence-band top and 2.68 eV below the conduction-band bottom.", "At a charge of −1, it has 3 Sr at 2.32 Å, where F had 3 Sr at 2.45 Å. At a charge of 0, with one unpaired electron and 96% of the atoms' spin on one O, it has 3 Sr at 2.52 Å, where F had 3 Sr at 2.45 Å. At a charge of +1, it has 1 O at 1.48 Å and 2 Sr at 2.51 Å, where F had 3 Sr at 2.45 Å (of which 1 Sr is now 4.51 Å away), and lies 1.8 Å off the site.", "At positive charges the search also started with this O bonded to a neighbouring atom. Where that left a charge with several likely forms, r²SCAN relaxed each, and chose among them. A lower form that none of the starts leads to isn't ruled out.", "With two or more holes, this defect may have a lower structure than the search found, since the atoms around it can then bond or move in more ways than were tried. So the values that this is likeliest to change aren't given, and the others are for the structures that were found."], "on_the_method": {"known_error": "This sort of defect wasn't checked systematically, but donors' levels deeper than 0.1 eV were 0.3 eV from measured ones on average, and anion vacancies' 0.5 eV."}}, "run_times": {"this_property": ["Our DFT code, r²SCAN single point (42 atoms, 3×3×3 k-mesh): 19 s on 4 vCPUs (AMD EPYC).", "Our DFT code, HSE06 single point with band energies (42 atoms, 12 k-points, bands at 6 k-points): 4.7 min on 16 vCPUs (AMD EPYC).", "Our DFT code, r²SCAN single point with band energies (42 atoms, 36 k-points, bands at 4 k-points): 13 s on 16 vCPUs (AMD EPYC).", "Our DFT code, r²SCAN DFPT Γ-point phonons, permittivity and Born charges with their ground state (42 atoms, 3×3×3 k-mesh, further k-points of its own for the field's response): 3.0 min on 16 vCPUs (AMD EPYC).", "pydefect, finite-size charge corrections, 24 runs: 2 to 5 s each on 4 vCPUs, summing to 75 s.", "Its runs, timed or not, include those on the perfect crystal, and the semilocal search for the defect's structures."]}}